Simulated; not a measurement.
{"formula": "MgCO3", "space_group": "R-3c", "property": "infrared spectrum", "method": {"name": "r²SCAN, from the harmonic vibrations at Γ and the Born charges", "program": "dft", "known_error": "In our tests of r²SCAN on 200 measured infrared and Raman lines of 41 crystals, half of the frequencies were within 1.6% and nine in ten within 7%, soft ones worst, but no intensity was compared with a measurement."}, "notes": ["By symmetry, the optical modes are A1g + 4Eg, seen in Raman spectra alone; 3A2u + 5Eu, seen in infrared spectra alone; and 2A1u + 3A2g, seen in neither.", "The lines are at their harmonic, transverse frequencies. Stability away from Γ wasn't calculated. Only some are described one by one, mostly the strongest. Intensities are areas, averaged over directions and for a mole of the formula as it's written. A relative one has the largest as 100, and is null where symmetry forbids the line. Brackets give the direction of the field that is absorbed. Only the main shares of the kinetic energy are given. A line with no motion named may still stretch bonds.", "The remaining notes are on the crystal's structure and ground state.", "The gap in r²SCAN is typically 20 to 30% too narrow, by our tests."], "caution": "The crystal's structure or ground state is in some doubt; see the notes after the results.", "values": {"infrared_active_lines": 8, "strongest_line_cm-1": 1439, "its_intensity_km_per_mol": 2510, "total_intensity_km_per_mol": 3600, "highest_polar_longitudinal_frequency_cm-1": 1606, "lines": [{"frequency_cm-1": 218, "symmetry": "Eg", "relative_intensity": null, "raman_active": true, "kinetic_energy": "O 82%, C 18%", "motion": "shifts CO₃ groups"}, {"frequency_cm-1": 230, "symmetry": "Eu (⊥ c)", "relative_intensity": 3, "raman_active": false, "kinetic_energy": "O 82%, Mg 17%", "motion": "turns CO₃ groups"}, {"frequency_cm-1": 236, "symmetry": "A2u (∥ c)", "relative_intensity": 4, "raman_active": false, "kinetic_energy": "O 65%, Mg 33%"}, {"frequency_cm-1": 310, "symmetry": "Eu (⊥ c)", "relative_intensity": 3, "raman_active": false, "kinetic_energy": "Mg 96%", "motion": "stretches Mg–O"}, {"frequency_cm-1": 367, "symmetry": "Eu (⊥ c)", "relative_intensity": 23, "raman_active": false, "kinetic_energy": "Mg 58%, O 38%", "motion": "stretches Mg–O"}, {"frequency_cm-1": 377, "symmetry": "A2u (∥ c)", "relative_intensity": 5, "raman_active": false, "kinetic_energy": "O 57%, Mg 38%", "motion": "stretches Mg–O"}, {"frequency_cm-1": 865, "symmetry": "A2u (∥ c)", "relative_intensity": 4, "raman_active": false, "kinetic_energy": "C 78%, O 21%", "motion": "bends CO₃ groups"}, {"frequency_cm-1": 1439, "symmetry": "Eu (⊥ c)", "relative_intensity": 100, "raman_active": false, "kinetic_energy": "C 73%, O 27%", "motion": "stretches C–O antisymmetrically"}, {"frequency_cm-1": 1458, "symmetry": "Eg", "relative_intensity": null, "raman_active": true, "kinetic_energy": "C 75%, O 25%", "motion": "stretches C–O antisymmetrically"}], "all_absorbing_lines_cm-1": [230, 236, 310, 367, 377, 744, 865, 1439], "their_relative_intensities": [3, 4, 3, 23, 5, 1, 4, 100]}, "structure": {"cell": {"a": 4.636, "c": 14.949}, "sites": [["Mg", "6b", 0, 0, 0], ["C", "6a", 0, 0, 0.25], ["O", "18e", 0.277, 0, 0.25]], "relaxed_in": "r²SCAN", "starting_structure": "a measured one from the Crystallography Open Database"}, "measured": ["The measured highest Raman-active phonon that isn't an LO mode is 1446 cm⁻¹, at room temperature, by Raman scattering, on a single crystal (Liang et al., Minerals, 2023).", "A measured frequency includes anharmonicity, which a harmonic one leaves out, and a mode that the measurement doesn't see can lie higher."], "ground_state": {"method": "r²SCAN", "program": "dft", "energy_above_hull_meV_per_atom": 0, "magnetic_order": "none"}, "notes_on_the_results": {"notes": ["The measured lines, matched by symmetry and order, are as quoted by Morita et al. (PMC10783172).", "The Born charges, as means over directions and each element's atoms, are 2.22 for Mg, 2.22 for C and −1.48 for O.", "The remaining notes are on the crystal's structure and ground state.", "Learned potentials relaxed some other structures of this formula and put them higher, and DFT didn't calculate them, so one may still be lower."]}, "run_times": {"this_property": ["r²SCAN DFPT Γ-point phonons, permittivity and Born charges with their ground state (10 atoms, 100 k-points): 36 s on 16 vCPUs (Intel Xeon)."]}}